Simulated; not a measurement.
{"formula": "Ba3Ag3Al8", "space_group": "Immm", "property": "relaxed structure and formation energy", "method": {"name": "r²SCAN", "program": "dft", "known_error": "On alloys and other crystals with few anions or none in our tests, it missed measured formation enthalpies by 0.05 eV per atom and volumes by 1.5% on average. Its competing phases and elements may have used any of our builds. Put on one zero, their energies agreed within 0.13 meV per atom in nine of ten, but about one magnetic run in fifty ended in another state."}, "notes": ["The hull is built from a list of measured and predicted phases of these elements, in the same method. Most of those were relaxed by a learned potential and then loosely by DFT, which in a few left the potential's cell as it was.", "In our tests the cohesive energies of 22 transition metals missed by 0.4 eV per atom on average, and a compound carries its elements' errors in proportion.", "The states at the Fermi level are averaged over about 0.1 eV.", "A label such as Ba1 counts that element's sites, in the structure's order.", "The formation energy is relative to bcc Ba, fcc Ag and fcc Al.", "Our list of phases has no other structure of this formula, so none was compared."], "caution": "Some of these results are doubtful; see the notes after them.", "values": {"formation_energy_eV_per_atom": -0.219, "energy_above_hull_meV_per_atom": 79, "cohesive_energy_eV_per_atom": 3.32, "band_gap_eV": 0.0, "states_at_fermi_level_per_eV_per_atom": 0.29, "unenhanced_sommerfeld_coefficient_mJ_per_K2_per_mol_of_atoms": 0.68, "density_g_per_cm3": 4.58, "volume_Å3_per_atom": 24.66, "magnetic_order": "none", "dimensions_of_bonding": 3, "is_polar": false, "nearest_neighbours_Å": {"Ag–Al": 2.6, "Al–Al": 2.65, "Ba–Ag": 3.46, "Ba–Ba": 3.83}, "neighbours": {"Ba1": "4 Ba (2 at 3.83 and 2 at 4.46 Å), 12 Al (4 at 3.87 and 8 at 4.01 Å) and 4 Ag at 3.91 Å", "Ba2": "4 Ag (2 at 3.46 and 2 at 3.83 Å), 10 Al (4 at 3.48, 4 at 3.49 and 2 at 3.71 Å) and 1 Ba at 3.83 Å", "Ag1": "4 Al at 2.76 Å, 4 Ba at 3.46 Å and 4 Ag at 3.56 Å", "Ag2": "6 Al (2 at 2.60 and 4 at 2.66 Å), 2 Ag at 3.56 Å and 4 Ba (2 at 3.83 and 2 at 3.91 Å)", "Al1": "4 Al (1 at 2.65, 1 at 2.78 and 2 at 2.79 Å), 3 Ag (2 at 2.66 and 1 at 2.76 Å) and 3 Ba (2 at 3.49 and 1 at 3.87 Å)", "Al2": "1 Ag at 2.60 Å, 5 Al (1 at 2.65, 2 at 2.79 and 2 at 3.09 Å) and 5 Ba (2 at 3.48, 1 at 3.71 and 2 at 4.01 Å)"}, "lowest_mixture_of_other_formulas": [{"formula": "Ba2Ag5Al5", "space_group": "Amm2", "share_of_atoms": 0.514, "formation_energy_eV_per_atom": -0.306, "structure_is_from": "the Materials Project"}, {"formula": "BaAl4", "space_group": "I4/mmm", "share_of_atoms": 0.268, "formation_energy_eV_per_atom": -0.28, "structure_is_from": "the Materials Project"}, {"formula": "Ba21Al40", "space_group": "P31m", "share_of_atoms": 0.218, "formation_energy_eV_per_atom": -0.298, "structure_is_from": "the Materials Project"}], "energy_above_that_mixture_meV_per_atom": 79}, "structure": {"cell": {"a": 4.459, "b": 11.974, "c": 12.933}, "sites": [["Ba", "2a", 0, 0, 0], ["Ba", "4i", 0, 0, 0.2958], ["Ag", "2d", 0.5, 0, 0.5], ["Ag", "4h", 0, 0.2318, 0.5], ["Al", "8l", 0, 0.3013, 0.1075], ["Al", "8l", 0, 0.3093, 0.3122]], "relaxed_in": "r²SCAN", "before_relaxation": {"source": "a guess, made by putting other elements into a known structure and scaling its cell", "space_group": "Immm", "cell": {"a": 4.687, "b": 10.63, "c": 13.436}, "sites": [["Ba", "2a", 0, 0, 0], ["Ba", "4i", 0, 0, 0.3021], ["Ag", "2d", 0.5, 0, 0.5], ["Ag", "4h", 0, 0.2026, 0.5], ["Al", "8l", 0, 0.2802, 0.1331], ["Al", "8l", 0, 0.3671, 0.3381]]}}, "notes_on_the_results": {"notes": ["DFT reaches this structure both by itself and after a learned potential has taken the relaxation's first steps. No distortion of lower symmetry was looked for, except any that an order of spins or orbitals brings, so the crystal may be unstable against one.", "The crystal's relaxation moved far from the starting structure.", "No moments survive from a start with parallel spins."]}, "run_times": {"relaxation_and_ground_state": ["The learned potential PET-MAD, first guess at the structure, which DFT may not use (14 atoms): 13 s on 4 vCPUs (Intel Xeon).", "r²SCAN single point, 3 runs (14 atoms): from 10 s (96 k-points, light settings) to 24 s (24 k-points, spin-polarised) on 4 vCPUs, summing to 53 s.", "r²SCAN single point, 2 runs (14 atoms): 7 s (288 k-points) and 8 s (96 k-points, spin-polarised, light settings) on 16 vCPUs (AMD EPYC).", "r²SCAN relaxation, 3 runs (14 atoms): from 6 s (48 k-points, 3 steps) to 11 s (135 k-points, 5 steps) on 16 vCPUs (AMD EPYC), summing to 26 s.", "r²SCAN single point with band energies (14 atoms, 135 k-points, bands at 114 k-points): 14 s on 16 vCPUs (AMD EPYC).", "Together these used 19 vCPU-minutes."]}}